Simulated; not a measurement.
{"property": "hyperfine couplings of a paramagnetic defect, as ESR and ENDOR would see them", "host": "zircon, ZrSiO₄", "formula": "ZrSiO4", "defect": "N on a site of O next to a vacancy of O", "symbol": "N_O–v_O", "charge": 0, "spin_S": "1/2", "method": "Every coupling is calculated by DFT, and not measured, in the plane-wave PAW program VASP 6.6.1 (a patched build), with the tensors as in Szász, Hornos, Marsman and Gali (Phys. Rev. B 88, 075202). Each is under its method's name: the screened hybrid HSE06; DD-PBE0, an unscreened hybrid with a share of 1/ε∞ = 0.257 of exact exchange (with ε∞ from r²SCAN in our DFT code); the meta-GGA r²SCAN; or the GGA PBEsol. With less exact exchange a trapped carrier tends to spread further. The cell has 180 sites, on r²SCAN's lattice from our DFT code, with the Γ point alone, a cutoff of 400 eV and the PAW files N, O, Si_GW and Zr_sv_GW. The starting structure and the spin came from an earlier search over sites, shapes and spins, in r²SCAN and HSE06 in our DFT code. HSE06 relaxed it at that spin, aiming at forces under 0.05 eV/Å. Each method was then made self-consistent at that one structure and spin, from HSE06's orbitals. The contact term includes VASP's perturbative term for the core's polarisation at N and O, which VASP finds with a GGA's potential in every method. It leaves out the frozen core's polarisation at Si and Zr. The calculation is scalar-relativistic, with no spin–orbit coupling, and so has no g shift and no orbital term. It has no vibrations either. Nuclear spins, moments and abundances are from EasySpin's table, after Stone (IAEA INDC(NDS)-0658 and 0650).", "lab_check": "For nuclei other than transition-metal guests' own, the method passed its check against 73 measured couplings of 45 centres: HSE06's median error in a coupling's size was 7%, with 65 within 30%. DD-PBE0's was 7%, r²SCAN's 10% and PBEsol's 19%. HSE06's median error in 16 measured quadrupole couplings' sizes was 8%, and 58 of 71 centres had the point group of their source's model. Signs weren't checked, and many of the measured values were read from abstracts or from others' tables. Another 8 measured centres have no finished calculation.", "known_error": "In tests in HSE06 on a few centres, the largest coupling of the atom with the most spin changed by up to 7% in a cell twice as large (5 centres, in SiC, AlN, Si₃N₄ and HfO₂), by up to 3% with a higher cutoff and finer grids (9 centres), and by under 1% when relaxed further (10). In the first two of those tests, weaker couplings changed by up to 11% and 6%. All of those were at the Γ point. For five more centres in smaller cells of InGaZnO₄, In₂O₃ and ZnO, three of them at a mean-value point, the higher cutoff and finer grids changed none by over 4%. In narrower gaps the spin reaches further, and the errors are larger: for Se⁺ in Si, in PBEsol, 512 sites on a mesh changed the nearest Si's coupling by about 20%, and a weaker one by over a factor of two. Each PAW file was tested on a few small radicals or free ions, against all-electron X2C in PySCF in the same functional, with the coupling's operator by our own code. Each isotope below has VASP's error in a for the worst test with s-like spin, and for the worst with pure p or d spin, whose a comes from polarisation alone, where there was such a test. Those errors are percentages of the all-electron HSE06 value, and a positive one lies on the side away from zero. With p or d spin, much of r²SCAN's and PBEsol's difference from HSE06 in a is this error in the core's treatment, so b and the atoms' spins compare the functionals more fairly. The field gradients weren't tested in that way. Quadrupole couplings of B, Zn, Ga, Ge and In may be somewhat off. Searching 61 defects again, with three times the random moves, found a lower state at 7 of their 183 stable charges (4%).", "definitions": "Couplings are for H = S·A·I, with the state's whole spin S, and include the sign of the isotope's magnetic moment. The isotropic part a is the contact term. The axial part b is half of the dipolar principal value of largest size, so an axial tensor has a + 2b along its axis and a − b across it. At g = 2, 28.0 MHz splits a line by 1 mT. Vzz is the electric field gradient's principal value of largest size, and η is |Vxx − Vyy|/|Vzz|. In the methods other than HSE06, b and Vzz are from the principal values whose axes lie nearest to HSE06's. An atom's spin is the net spin, in electrons, of all the space that is nearer to it than to any other atom, so a vacancy's is shared among its neighbours. The parts by angular momentum are those within its PAW sphere, which misses much of a diffuse orbital and can take in some of a neighbour's. Places are in Å from the defect's middle. They and the axes are in the Cartesian frame of the primitive cell below. A small v is a vacancy.", "notes": ["In the search this charge was never the lowest, at any Fermi level in the gap, so it would be seen only out of equilibrium, as after light or irradiation.", "A small a of Zr is rough, and wasn't used in finding the point group. The couplings were calculated with VASP's fine grid doubled. "], "structure_in_HSE06": {"in_words": "One N lies on a 3-fold site of O, with 1 Si at 1.64 Å and 2 Zr at 2.11 to 2.12 Å. A 3-fold site of O is empty, 2.36 Å from the N.", "atoms_as_element_x_y_z_spin": ["N 0.00 1.18 -0.05 0.11", "Si 0.00 0.07 1.15 0.45", "Zr 0.00 3.27 -0.38 0.02", "Zr 0.00 0.15 -1.90 0.05", "Zr 0.00 -3.37 -0.36 0.12", "O 0.00 -2.03 -2.16 0.03", "O 0.00 2.17 -2.37 0.00", "O 1.22 0.00 2.24 0.04", "O -1.22 0.00 2.24 0.04", "O -1.20 -3.24 1.52 0.03", "O 1.20 -3.24 1.52 0.03", "O 2.10 -0.02 -1.47 0.01", "O -2.10 -0.02 -1.47 0.01", "O -1.22 3.34 1.55 0.00", "O 1.22 3.34 1.55 0.00"]}, "spin_on_all_atoms_by_element": {"HSE06": {"N": 0.11, "O": 0.24, "Si": 0.46, "Zr": 0.2}, "DD-PBE0": {"N": 0.11, "O": 0.24, "Si": 0.46, "Zr": 0.2}, "r²SCAN": {"N": 0.11, "O": 0.24, "Si": 0.45, "Zr": 0.2}, "PBEsol": {"N": 0.11, "O": 0.25, "Si": 0.42, "Zr": 0.22}}, "isotopes": {"¹⁴N": {"I": "1", "γ/2π_MHz/T": 3.078, "Q_barn": 0.02044, "natural_abundance_percent": 99.632, "tests_on_radicals": {"with s-like spin": {"all_electron_a_in_HSE06_MHz": 127, "VASP's_error_percent": {"HSE06": 2, "r²SCAN": 13, "PBEsol": 5}}, "with pure p spin": {"all_electron_a_in_HSE06_MHz": 26.2, "VASP's_error_percent": {"HSE06": 6, "r²SCAN": 67, "PBEsol": 22}}, "VASP's_error_in_b_in_HSE06_percent": 3}}, "²⁹Si": {"I": "1/2", "γ/2π_MHz/T": -8.465, "natural_abundance_percent": 4.6832, "tests_on_radicals": {"with s-like spin": {"all_electron_a_in_HSE06_MHz": -416, "VASP's_error_percent": {"HSE06": 1, "r²SCAN": -5, "PBEsol": 2}}, "with pure p spin": {"all_electron_a_in_HSE06_MHz": -145, "VASP's_error_percent": {"HSE06": 3, "r²SCAN": -15, "PBEsol": 8}}, "VASP's_error_in_b_in_HSE06_percent": -1}}, "⁹¹Zr": {"I": "5/2", "γ/2π_MHz/T": -3.975, "Q_barn": -0.176, "natural_abundance_percent": 11.22, "tests_on_radicals": {"with pure d spin": {"all_electron_a_in_HSE06_MHz": 241, "VASP's_error_percent": {"HSE06": 16, "r²SCAN": 58}}, "with s-like spin": {"all_electron_a_in_HSE06_MHz": -255, "VASP's_error_percent": {"HSE06": -12, "r²SCAN": -9, "PBEsol": -10}}, "VASP's_error_in_b_in_HSE06_percent": 0}}, "¹⁷O": {"I": "5/2", "γ/2π_MHz/T": -5.774, "Q_barn": -0.0256, "natural_abundance_percent": 0.038, "tests_on_radicals": {"with s-like spin": {"all_electron_a_in_HSE06_MHz": -275, "VASP's_error_percent": {"HSE06": 3, "r²SCAN": 15, "PBEsol": 6}}, "with pure p spin": {"all_electron_a_in_HSE06_MHz": -58.8, "VASP's_error_percent": {"HSE06": 5, "r²SCAN": 69, "PBEsol": 19}}, "VASP's_error_in_b_in_HSE06_percent": 2}}}, "about_the_shells": "No symmetry was imposed on the runs. The approximate point group has those of the crystal's operations that keep the nearby atoms within 0.07 Å (0.2 Å in a flexible network, if its bonds match), and the main spins and their couplings within 15%, in HSE06 or on a mesh if one was run. Spins and tensors are averaged over it, since the supercell and its k-point often have less symmetry than the defect. Where they split like nuclei by more than that, the group found is too low. A shell is the nuclei of one element that lie about as far from the defect's middle and whose principal values match within about 5% of the largest, by symmetry or by chance. Its values are their mean, and its place, neighbours and axis are those of one of them. Only the defect's own atoms, those with the most spin and the most strongly coupled are given, and none that lies nearly as close to the defect's image in the next cell. The values are for one frozen structure, whose spin can be gathered on fewer atoms than ESR finds. A real centre that hops or tunnels between like distortions shows their average, and one on another of the host's sites may differ.", "approximate_point_group": "Cs", "shells": [{"nucleus": "¹⁴N", "count": 1, "role": "the defect's own", "place_Å": "0.00 1.18 -0.05", "from_the_nearest_atom_with_the_most_spin_Å": 1.64, "neighbours": "1 Si at 1.64 Å and 2 Zr at 2.11 to 2.12 Å", "spin_on_each_atom": {"HSE06": 0.108, "DD-PBE0": 0.109, "r²SCAN": 0.111, "PBEsol": 0.11}, "spin_in_its_sphere_in_HSE06": {"s": 0.006, "p": 0.076}, "isotropic_a_MHz": {"HSE06": 14.8, "DD-PBE0": 14.8, "r²SCAN": 17.5, "PBEsol": 12.2}, "core's_part_of_a_in_HSE06_MHz": -5.71, "axial_b_MHz": {"HSE06": 6.26, "DD-PBE0": 6.28, "r²SCAN": 6.47, "PBEsol": 6.11}, "principal_values_in_HSE06_MHz": [27.3, 8.7, 8.32], "axis_of_b_in_HSE06": "0.00 0.98 -0.18", "quadrupole_coupling_eQVzz/h_MHz": {"HSE06": 1.12, "DD-PBE0": 1.12, "r²SCAN": 1.08, "PBEsol": 1.02}, "η_in_HSE06": 0.25}, {"nucleus": "²⁹Si", "count": 1, "role": "the one with the most spin in HSE06", "place_Å": "0.00 0.07 1.15", "neighbours": "2 O at 1.63 Å and 1 N at 1.64 Å", "spin_on_each_atom": {"HSE06": 0.452, "DD-PBE0": 0.452, "r²SCAN": 0.446, "PBEsol": 0.41}, "spin_in_its_sphere_in_HSE06": {"s": 0.031, "p": 0.097, "d": 0.025}, "isotropic_a_MHz": {"HSE06": -266, "DD-PBE0": -265, "r²SCAN": -294, "PBEsol": -246}, "axial_b_MHz": {"HSE06": -35.5, "DD-PBE0": -35.5, "r²SCAN": -35.4, "PBEsol": -31.9}, "principal_values_in_HSE06_MHz": [-337, -231, -230], "axis_of_b_in_HSE06": "0.00 0.93 0.36"}, {"nucleus": "⁹¹Zr", "count": 1, "place_Å": "0.00 3.27 -0.38", "from_the_nearest_atom_with_the_most_spin_Å": 3.55, "neighbours": "1 N at 2.11 Å and 7 O at 2.14 to 2.34 Å", "spin_on_each_atom": {"HSE06": 0.025, "DD-PBE0": 0.025, "r²SCAN": 0.027, "PBEsol": 0.026}, "spin_in_its_sphere_in_HSE06": {"s": 0.008, "p": 0.002, "d": 0.018}, "isotropic_a_MHz": {"HSE06": -39.7, "DD-PBE0": -39.7, "r²SCAN": -37.2, "PBEsol": -40.8}, "axial_b_MHz": {"HSE06": -4.17, "DD-PBE0": -4.17, "r²SCAN": -4.21, "PBEsol": -4.65}, "principal_values_in_HSE06_MHz": [-48.1, -35.7, -35.4], "axis_of_b_in_HSE06": "0.00 0.99 -0.11", "quadrupole_coupling_eQVzz/h_MHz": {"HSE06": -31.7, "DD-PBE0": -31.8, "r²SCAN": -31.5, "PBEsol": -31.8}, "η_in_HSE06": 0.4}, {"nucleus": "¹⁷O", "count": 2, "place_Å": "-1.22 0.00 2.24", "from_the_nearest_atom_with_the_most_spin_Å": 1.63, "neighbours": "1 Si at 1.63 Å and 2 Zr at 2.13 to 2.26 Å", "spin_on_each_atom": {"HSE06": 0.042, "DD-PBE0": 0.042, "r²SCAN": 0.042, "PBEsol": 0.041}, "spin_in_its_sphere_in_HSE06": {"s": 0.003, "p": 0.03}, "isotropic_a_MHz": {"HSE06": -24.0, "DD-PBE0": -24.1, "r²SCAN": -26.2, "PBEsol": -20.5}, "core's_part_of_a_in_HSE06_MHz": 5.03, "axial_b_MHz": {"HSE06": -6.66, "DD-PBE0": -6.7, "r²SCAN": -6.91, "PBEsol": -6.25}, "principal_values_in_HSE06_MHz": [-37.3, -17.6, -17.1], "axis_of_b_in_HSE06": "-0.28 0.65 0.70", "quadrupole_coupling_eQVzz/h_MHz": {"HSE06": -2.86, "DD-PBE0": -2.86, "r²SCAN": -2.69, "PBEsol": -2.64}, "η_in_HSE06": 0.79}, {"nucleus": "⁹¹Zr", "count": 1, "place_Å": "0.00 -3.37 -0.36", "from_the_nearest_atom_with_the_most_spin_Å": 3.76, "neighbours": "7 O at 2.06 to 2.24 Å", "spin_on_each_atom": {"HSE06": 0.118, "DD-PBE0": 0.118, "r²SCAN": 0.119, "PBEsol": 0.129}, "spin_in_its_sphere_in_HSE06": {"s": 0.008, "p": 0.004, "d": 0.037, "f": 0.001}, "isotropic_a_MHz": {"HSE06": -23.1, "DD-PBE0": -22.3, "r²SCAN": -21.6, "PBEsol": -25.6}, "axial_b_MHz": {"HSE06": -6.52, "DD-PBE0": -6.52, "r²SCAN": -6.58, "PBEsol": -7.19}, "principal_values_in_HSE06_MHz": [-36.1, -18.2, -14.9], "axis_of_b_in_HSE06": "0.00 0.96 0.29", "quadrupole_coupling_eQVzz/h_MHz": {"HSE06": -51.1, "DD-PBE0": -51.1, "r²SCAN": -51.2, "PBEsol": -48.4}, "η_in_HSE06": 0.14}, {"nucleus": "⁹¹Zr", "count": 1, "place_Å": "0.00 0.15 -1.90", "from_the_nearest_atom_with_the_most_spin_Å": 3.06, "neighbours": "6 O at 2.07 to 2.27 Å and 1 N at 2.12 Å", "spin_on_each_atom": {"HSE06": 0.047, "DD-PBE0": 0.046, "r²SCAN": 0.044, "PBEsol": 0.055}, "spin_in_its_sphere_in_HSE06": {"s": 0.001, "p": 0.001, "d": 0.019, "f": 0.001}, "isotropic_a_MHz": {"HSE06": 13.0, "DD-PBE0": 13.4, "r²SCAN": 12.4, "PBEsol": 9.3}, "axial_b_MHz": {"HSE06": -2.06, "DD-PBE0": -2.05, "r²SCAN": -2.0, "PBEsol": -2.38}, "principal_values_in_HSE06_MHz": [16.1, 14.0, 8.84], "axis_of_b_in_HSE06": "0.00 0.87 -0.49", "quadrupole_coupling_eQVzz/h_MHz": {"HSE06": -42.6, "DD-PBE0": -42.7, "r²SCAN": -42.5, "PBEsol": -41.5}, "η_in_HSE06": 0.82}, {"nucleus": "²⁹Si", "count": 1, "place_Å": "0.00 -3.22 -3.31", "from_the_nearest_atom_with_the_most_spin_Å": 5.54, "neighbours": "4 O at 1.63 to 1.65 Å", "spin_on_each_atom": {"HSE06": 0.003, "DD-PBE0": 0.003, "r²SCAN": 0.003, "PBEsol": 0.003}, "spin_in_its_sphere_in_HSE06": {"s": 0.001, "p": 0.001, "d": 0.001}, "isotropic_a_MHz": {"HSE06": -11.2, "DD-PBE0": -11.2, "r²SCAN": -11.9, "PBEsol": -13.6}, "axial_b_MHz": {"HSE06": -0.47, "DD-PBE0": -0.48, "r²SCAN": -0.5, "PBEsol": -0.44}, "principal_values_in_HSE06_MHz": [-12.1, -10.8, -10.7], "axis_of_b_in_HSE06": "0.00 0.72 0.69"}, {"nucleus": "¹⁷O", "count": 2, "place_Å": "1.20 -3.24 1.52", "from_the_nearest_atom_with_the_most_spin_Å": 3.54, "neighbours": "1 Si at 1.63 Å and 2 Zr at 2.16 to 2.24 Å", "spin_on_each_atom": {"HSE06": 0.029, "DD-PBE0": 0.029, "r²SCAN": 0.029, "PBEsol": 0.03}, "spin_in_its_sphere_in_HSE06": {"s": 0.001, "p": 0.01}, "isotropic_a_MHz": {"HSE06": -5.81, "DD-PBE0": -5.86, "r²SCAN": -6.99, "PBEsol": -4.7}, "core's_part_of_a_in_HSE06_MHz": 1.73, "axial_b_MHz": {"HSE06": -2.47, "DD-PBE0": -2.48, "r²SCAN": -2.77, "PBEsol": -2.43}, "principal_values_in_HSE06_MHz": [-10.7, -3.39, -3.28], "axis_of_b_in_HSE06": "-0.17 0.98 -0.13", "quadrupole_coupling_eQVzz/h_MHz": {"HSE06": -2.54, "DD-PBE0": -2.54, "r²SCAN": -2.35, "PBEsol": -2.29}, "η_in_HSE06": 0.77}], "agreement_between_methods": {"about": "Each is against HSE06. The overlap is 1 − Σ|s − s′|/Σ(|s| + |s′|) over all atoms, and is 1 where their spins are the same. The counts and the mean are over the shells above that have a principal value of 5 MHz or more in HSE06, and the mean is of the changes' sizes, in the principal value whose axis lies nearest to that of HSE06's largest. DD-PBE0 has nearly HSE06's share of exact exchange in this host, so their agreement is little test.", "DD-PBE0": {"overlap_of_the_atoms'_spins": 1.0, "shells_with_the_same_sign_of_a": "8 of 8", "same_strongest_shell": true, "mean_change_in_the_largest_principal_value_percent": 1}, "r²SCAN": {"overlap_of_the_atoms'_spins": 0.99, "shells_with_the_same_sign_of_a": "8 of 8", "same_strongest_shell": true, "mean_change_in_the_largest_principal_value_percent": 8}, "PBEsol": {"overlap_of_the_atoms'_spins": 0.96, "shells_with_the_same_sign_of_a": "8 of 8", "same_strongest_shell": true, "mean_change_in_the_largest_principal_value_percent": 12}}, "host_crystal": {"space_group": "I4_1/amd", "primitive_cell_Å": ["3.3114 3.3114 2.9940", "-3.3114 -3.3114 2.9940", "3.3114 -3.3114 -2.9940"], "supercell_matrix": [[-3, -2, -2], [2, 0, -1], [0, -1, 2]], "nearest_image_Å": 13.8}, "run_times": ["a rough start in PBEsol or PBEsol+U, an HSE06 relaxation, and the couplings in HSE06 and then in the three other methods, in VASP (179 atoms): 17,155 s on 16 vCPUs (Intel Xeon)."]}